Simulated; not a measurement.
{"formula": "In2Se3", "space_group": "R-3c", "property": "orbital make-up of the electronic states", "method": {"name": "r²SCAN+rVV10, with Löwdin's projections of the states", "program": "our DFT code", "known_error": "In our tests on 61 crystals, our DFT code and VASP agreed within 0.05 eV on a centre and 1 point on a share nine times in ten, but another choice of orbitals often changes a share by 10 to 60% of itself, and typically moves a centre by 0.1 eV, or by 0.3 for an early metal's d and 0.7 for a metal's p."}, "notes": ["Our DFT code projects the states on free atoms' orbitals, made orthogonal by Löwdin's method, and our own script averages over energy, so counts and shares are approximate.", "A shell's centre is the mean energy of the middle 80% of its filled states, over all its element's atoms, and its marks are the means around their 10% and 90% points. Its count includes its share of the bonds, so a formally empty shell has one too.", "Energies are from the Fermi level, and states are counted down to −17 eV. A shell may have gaps between its marks, so its centre is a mean and needn't be a level. Weight in a distant band can pull a mark far out, and the centre too.", "Densities of states are of both spins, and are converged to about 5%, except beside narrow peaks and in dips. Those at the Fermi level are averaged over about 0.1 eV, so beside a steep edge they take in its tail.", "The rest of the states lies in shells that aren't named, such as most elements' outer s, or in no orbital, as between the atoms.", "These states are calculated without spin–orbit coupling, which would split In 5p and Se 4p."], "caution": "Some of these results are doubtful; see the notes after them.", "structure": {"cell": {"a": 6.906, "c": 18.523}, "sites": [["In", "12c", 0, 0, 0.1454], ["Se", "18e", 0.2989, 0, 0.25]], "relaxed_in": "r²SCAN+rVV10", "starting_structure": "a calculated one from the Open Quantum Materials Database"}, "values": {"filled_shells": {"In 5s": {"electrons_per_atom": 1.0, "centre_eV": -5.59, "lower_mark_eV": -11.3, "upper_mark_eV": -2.7}, "In 5p": {"electrons_per_atom": 1.6, "centre_eV": null, "lower_mark_eV": null, "upper_mark_eV": -1.3}, "Se 4p": {"electrons_per_atom": 4.5, "centre_eV": -2.07, "lower_mark_eV": -5.2, "upper_mark_eV": -0.4}}, "states_at_the_fermi_level_per_eV_per_atom": 0.006, "mean_states_per_eV_per_atom_in_ranges_from_the_fermi_level": {"−1.5 to 0 eV": 0.86, "−0.3 to 0 eV": 0.57, "0 to 0.3 eV": 0.002, "0 to 1.5 eV": 0.009}, "shares_at_the_fermi_level_percent": {"Se 4p": 97, "In 5p": 1, "the rest": 2}, "states_at_the_fermi_level_per_eV_per_atom_of_its_element": {"In 5s": 0.0, "In 5p": 0.0, "Se 4p": 0.01}}, "ground_state": {"method": "r²SCAN+rVV10", "program": "our DFT code", "energy_above_hull_meV_per_atom": 23, "magnetic_order": "none"}, "notes_on_the_results": {"notes": ["Part of In 5p lies far down, among the s bands, which pull its lower mark down to −12.7 eV, and can pull its centre too, which comes out at −5.28 eV, so neither is given as a value.", "Averaged over about 0.1 eV, the curve that gives the ranges' means has 0.095 at its own Fermi level, so the figures at the Fermi level depend much on how the states are smeared and sampled.", "Within 1.5 eV of the Fermi level the density of states, per eV and atom and averaged over about 0.1 eV, is highest (1.32) at −0.40 eV. It stays above half of that from −1.78 to −0.18 eV, which reaches beyond those 1.5 eV. Unaveraged, it is under 0.002, as in a gap or a very light band, from about +0.03 to +0.33 eV.", "The remaining notes are on the crystal's structure and ground state.", "The crystal lies 23 meV per atom above another structure of this formula, one built by analogy with a form of In₂S₃, in space group I4_1/amd.", "Another structure of this formula, a measured one (COD 2106380) in space group P6_1, lies 18 meV per atom below the crystal.", "The ground state's bands, in r²SCAN+rVV10, touch or overlap only slightly, and that functional can close a real gap."]}, "run_times": {"this_property": ["Our DFT code, r²SCAN+rVV10 single point with density of states (10 atoms, 6×6×6 k-mesh, 12×12×12 k-mesh for the density of states): 29 s on 16 vCPUs (AMD EPYC)."]}}